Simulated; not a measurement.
{"formula": "CsUSe2F", "space_group": "P2_1/m", "property": "Bader charges", "method": {"name": "r²SCAN+rVV10, with Bader's analysis of the density", "program": "our DFT code", "known_error": "In our tests on over 100 crystals, our DFT code's and VASP's mean charges of an element differed by 0.01 e in the median, and by about 0.3 e at most, in perchlorates, where our DFT code's match a calculation with all the electrons."}, "notes": ["A Bader charge is not an oxidation state: in a salt it's usually smaller, and in an alloy it also counts how the atoms share the space.", "Our own script averages the atoms' charges, and gives any maximum of the density on a bond between two like atoms of a non-metal or metalloid to those atoms.", "The values leave out spin–orbit coupling.", "The remaining notes are on the crystal's structure and ground state.", "A partly filled 5f shell has several states in r²SCAN, and a calculation can end in one that is up to 0.1 eV per atom above the lowest, with another gap and another ranking of the magnetic orders.", "The ground state's moments on uranium are the spins alone, without the orbital moments that spin–orbit coupling brings. The real moments on uranium, and their order, may be quite different, or they may vanish.", "r²SCAN puts the filled 5f levels of uranium too high and the empty ones too low, so the real gap may be much wider than r²SCAN's.", "With spin–orbit coupling a gap in r²SCAN+rVV10 is usually too narrow, so it needn't be nearer the real one than the gap without.", "r²SCAN+rVV10 can choose the wrong magnetic order, or give one to a crystal that really has none."], "values": {"mean_charges_e": {"Cs": 0.85, "U": 2.16, "Se": -1.13, "F": -0.75}, "mean_basin_volumes_Å3": {"Cs": 38.3, "U": 20.6, "Se": 40.4, "F": 17.3}}, "structure": {"cell": {"a": 8.067, "b": 4.273, "c": 9.586, "beta": 105.67}, "sites": [["Cs", "2e", 0.2034, 0.25, 0.3195], ["U", "2e", 0.3188, 0.25, 0.834], ["Se", "2e", 0.6758, 0.25, 0.3553], ["Se", "2e", 0.6851, 0.25, 0.9602], ["F", "2e", 0.0481, 0.25, 0.7754]], "relaxed_in": "r²SCAN+rVV10", "starting_structure": "a calculated one from the Alexandria database"}, "ground_state": {"method": "r²SCAN+rVV10", "program": "our DFT code", "energy_above_hull_meV_per_atom": 0, "magnetic_order": "antiferromagnetic"}, "run_times": {"this_property": ["Our DFT code, r²SCAN+rVV10 single point with Bader charges (10 atoms, 300 k-points, spin-polarised): 7.3 min on 16 vCPUs (Intel Xeon)."]}}